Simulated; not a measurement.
{"formula": "ZnSnSb2", "space_group": "P-4m2", "property": "plasma frequency and Fermi velocity", "method": {"name": "r²SCAN+rVV10", "program": "The DFT code and BoltzTraP2 26.3.1", "known_error": "In our tests on 28 metals, its plasma frequencies missed the measured ones by 13% in the median and were mostly too high, most of all in the magnets Fe and FeSn, at 1.7 and 2.6 times the measured."}, "caution": "Some of these results are doubtful; see the notes after them.", "values": {"plasma_frequency_eV": null, "rms_fermi_velocity_1e5_m_per_s": null, "resistivity_times_mean_free_path_1e-16_ohm_m2": null}, "structure": {"cell": {"a": 4.46, "c": 6.243}, "sites": [["Zn", "1a", 0, 0, 0], ["Sn", "1c", 0.5, 0.5, 0.5], ["Sb", "2g", 0, 0.5, 0.2222]], "relaxed_in": "r²SCAN+rVV10", "starting_structure": "a calculated one from the Materials Project"}, "ground_state": {"method": "r²SCAN+rVV10", "program": "dft", "energy_above_hull_meV_per_atom": 0, "magnetic_order": "none"}, "notes_on_the_results": {"notes": ["BoltzTraP2 interpolated the bands from 2640 irreducible k-points. The sums over the Fermi surface are at 300 K, without spin–orbit coupling. The plasma frequency is Drude's, unscreened. All electrons are taken to have one mean free path λ, which isn't calculated. Correlations that make electrons heavier are left out. The figures below failed a check, so they are only a guide, and aren't given as values.", "The plasma frequency is 0.53 eV in the ab plane and 0.49 along c, with a root mean square of 0.51. The root-mean-square velocity is 4.00 × 10⁵ m/s. On their own k-mesh, these sums have 0.020 states per eV and atom at the Fermi level.", "The resistivity times λ is 799 × 10⁻¹⁶ Ω m² in the ab plane and 841 along c, with a harmonic mean of 812.", "With under 0.02 states per eV and atom at the Fermi level the sums are unsure, since the k-meshes may miss or misjudge such small pockets of carriers.", "The remaining notes are on the crystal's structure and ground state.", "The ground state's bands, in r²SCAN+rVV10, touch or overlap only slightly, and that functional can close a real gap."]}, "run_times": {"this_property": ["r²SCAN+rVV10 single point with band energies, 2 runs (4 atoms, 392 k-points): 13 s (bands at 72 k-points) and 19 s (bands at 168 k-points) on 4 vCPUs (AMD EPYC).", "r²SCAN+rVV10 single point with band energies, 7 runs (4 atoms, 392 k-points): from 7 s (bands at 320 k-points) to 30 s (bands at 2,640 k-points) on 16 vCPUs (AMD EPYC), summing to 88 s.", "BoltzTraP2, band interpolation and Boltzmann transport, 5 runs (4 atoms, 4 bands): from 5 s (168 irreducible k-points) to 47 s (2,640 irreducible k-points) on 4 vCPUs (Intel Xeon), summing to 71 s.", "Together these used 30 vCPU-minutes."]}}